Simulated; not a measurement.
{"formula": "Y2PdAu3Ge4", "space_group": "P-4m2", "property": "Bader charges", "method": {"name": "r²SCAN, with Bader's analysis of the density", "program": "our DFT code", "known_error": "In our tests on over 100 crystals, our DFT code's and VASP's mean charges of an element differed by 0.01 e in the median, and by about 0.3 e at most, in perchlorates, where our DFT code's match a calculation with all the electrons."}, "notes": ["Sites are numbered by element in the order of the structure's list, and are given only where an element's atoms differ by 0.05 e or more.", "A Bader charge is not an oxidation state: in a salt it's usually smaller, and in an alloy it also counts how the atoms share the space.", "Our own script averages the atoms' charges, and gives any maximum of the density on a bond between two like atoms of a non-metal or metalloid to those atoms.", "Electrons between the atoms, as in an electride, count as an atom's unless the density has a maximum there.", "The values leave out spin–orbit coupling."], "values": {"mean_charges_e": {"Y": 1.8, "Pd": -0.58, "Au": -1.05, "Ge": 0.03}, "charges_of_unlike_sites_e": {"Au1": -0.83, "Au2": -1.15, "Ge1": 0.16, "Ge2": 0.16, "Ge3": -0.1}, "mean_basin_volumes_Å3": {"Y": 16.4, "Pd": 18.9, "Au": 24.2, "Ge": 17.8}}, "structure": {"cell": {"a": 4.2, "c": 11.084}, "sites": [["Y", "2g", 0, 0.5, 0.2301], ["Pd", "1a", 0, 0, 0], ["Au", "1b", 0.5, 0.5, 0], ["Au", "2g", 0, 0.5, 0.6453], ["Ge", "1c", 0.5, 0.5, 0.5], ["Ge", "1d", 0, 0, 0.5], ["Ge", "2g", 0, 0.5, 0.8679]], "relaxed_in": "r²SCAN", "starting_structure": "a calculated one from the Alexandria database"}, "ground_state": {"method": "r²SCAN", "program": "our DFT code", "energy_above_hull_meV_per_atom": 80, "magnetic_order": "none"}, "run_times": {"this_property": ["Our DFT code, r²SCAN single point with Bader charges (10 atoms, 432 k-points): 37 s on 4 vCPUs (AMD EPYC)."]}}